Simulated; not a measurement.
{"step": "Hf(NH2)(Cp)* + H* → Hf(NH2)* + CpH*", "abbreviations": {"CpH": "cyclopentadiene, C5H6", "Cp": "cyclopentadienyl, C5H5"}, "face": "HfN(100)", "about": "Part of a network of reactions for the thermal atomic layer deposition of HfN on itself. The slab was cut from the crystal at rev-vdW-DF2's lattice (a = 4.529 Å), and is 6.9 Å thick, with its lowest 50% of atoms held and Hf and N outermost. In rev-vdW-DF2 it had the lowest surface energy of 6 endings with the film's own formula, of 6 low-index faces that aren't polar, each in its smallest cell. In rev-vdW-DF2's tests of this slab with Cl, CO and an adatom, a finer k-mesh than the energies' moved an energy of adsorption by up to 0.02 eV (1.1%), a wider cell (where the site was the same) by 0.01 eV (0.6%), and more held layers by 0.07 eV (3.0%), where the percentages are of those energies' mean size. Its low work function can bring the program's warning of density in the vacuum, but 7.5 Å more vacuum moved the energies of NH₃, NH₂ and Br by at most 0.001 eV (0.1% of their binding). Vibrations are taken on a rigid slab, so by the reduced mass the stretch of a bond to one of its N, other than H's, can be a quarter or more too low.", "method": "Plane-wave PAW DFT in our DFT code. rev-vdW-DF2 made the structures and vibrations, from starts that learned potentials proposed, and r²SCAN+rVV10, optB88-vdW and RPBE are single points on those structures. optB88-vdW is close kin to rev-vdW-DF2, so their agreement shows little, and RPBE has no dispersion, so it binds large fragments too weakly. A star marks what is adsorbed. Each fragment is alone in its cell on a clean face, where a film that grows is crowded and rough. Energies are electronic, with no zero-point energy unless they say so. The slab is Hf40N40, with its lowest 40 atoms held, in a cell of 1.03 nm² by 25 Å, with a dipole correction. Its k-mesh is 2×2 shifted for structures and 3×3 for energies, which are extrapolated from a Gaussian smearing of 0.2 eV. Each energy had a search for lower electronic states. rev-vdW-DF2's also tested for a magnet, and the other methods have spin only where it found one. Wavenumbers are with the slab held still, so by the reduced mass the stretch of a bond to one of its atoms is too low, by up to about half where that atom is much the lighter. Reactants and products are each at their lowest found, and apart, from runs that aren't among those timed here. Atoms count as bonded within 1.22 times the sum of their covalent radii plus 0.1 Å, and hollows of different stacking aren't told apart.", "search": "The learned potential PET-MAD began 64 scans, and refined the lowest. Another learned potential climbed from 32 copies of the lowest tops. DFT tried 2 of the lowest paths, and a lower one may exist. Moves between sites and conformers are taken to be faster than the step. One calculator jumped between all these structures, which is the likely cause of any warning on its trajectory's energy.", "known_errors": ["Against 15 barriers of small molecules on Ru, Rh, Ir and NiAl, derived from measurements (three are those of functionals that match molecular beams, one of them RPBE), the mean absolute error was 0.41 eV (46% of the mean size) in rev-vdW-DF2, 0.50 (55%) in r²SCAN+rVV10, 0.35 (39%) in optB88-vdW and 0.16 (18%) in RPBE. On average rev-vdW-DF2 put the 7 from the gas 0.56 eV (77%) too low, the 5 splittings on the surface 0.29 eV (31%) too low and the 3 recombinations 0.28 eV (22%) too high. In rev-vdW-DF2, 29 differences between them of over 0.2 eV (0.87 on average) were 58% off, and 86% had the right sign. So rev-vdW-DF2 missed our pass mark (0.2 eV and 25%, with differences under 50% off and 85% right in sign). RPBE met it. Trends between faces are barely tested. No measured case had a halogen, a precursor or a large ligand, or was on Mo or a silicide.", "In all 26 whole reactions that were checked against tabulated enthalpies (of metal halides, carbonyls and RuO₄), all four methods put the way from the gaseous precursor to the film too far uphill, by a mean 1.6 to 1.9 eV a molecule (47% to 57% of the mean size). Their spread doesn't show this error, and how it's shared among the steps is unknown.", "A random 162 steps were searched again on PET-MAD alone, about three times as hard and from another seed. In rev-vdW-DF2 its top was over 0.1 eV lower (about 14% of a typical barrier) in 24, and that much higher in 11. Only 10 of the lower ones were converged saddles that lead to the products, and those were at most 0.5 eV lower.", "As a test of the program alone, VASP made r²SCAN+rVV10 single points on the same structures for 1099 steps of smaller fragments without spin. Its barriers differed from our DFT code's by a mean 0.004 eV (0.6% of their mean size), and by at most 0.03."], "outcome": "On the lowest proposed path DFT couldn't converge this step's saddle, so the barrier is only an estimate, which may be too high or too low. The top is no stationary point: DFT relaxed it with its reacting coordinates held where PET-MAD's path was highest, and with springs on any other bond within the adsorbate that was about to part. Its distances from the slab were held too, as a first relaxation slid away from that point or was otherwise unsound. ", "reaction_energy_eV": {"rev-vdW-DF2": 1.92, "r²SCAN+rVV10": 1.87, "optB88-vdW": 1.83, "RPBE": 2.16, "range": "0.33 eV, 17% of their mean size (0.09 eV without RPBE)", "signs": "agree"}, "in_rev-vdW-DF2": {"apart": {"Hf(NH2)(Cp)*": "Hf to 4 Hf and 1 N; C to 1 Hf; N to 1 Hf", "H*": "H to 1 Hf", "Hf(NH2)*": "Hf to 4 Hf and 1 N; N to 1 Hf", "CpH*": "C to 1 Hf (×4); H to 1 Hf"}, "at_the_top": {"bonds_to_the_slab_Å": {"Hf1–N(s)": [2.08], "Hf1–Hf(s)": [3.04, 3.06, 3.07, 3.16], "C6–Hf(s)": [2.37], "N12–Hf(s)": [2.33], "H15–Hf(s)": [2.16]}, "own_bonds_Å": {"C2–C4": 1.39, "C4–C6": 1.46, "C6–C8": 1.46, "C2–C10": 1.43, "C8–C10": 1.39, "Hf1–N12": 2.14, "Hf1–H15": 2.17}, "bader_charge_e": -0.81, "bader_charges_e": {"Hf1": 1.09, "C2": -0.06, "C4": -0.1, "C6": -0.35, "C8": -0.06, "C10": -0.06, "N12": -1.36}, "work_function_eV": {"clean": 2.87, "with_it": 3.56}, "d_band_centre_of_the_bonded_atoms_when_clean_eV": 1.44, "largest_move_of_a_slab_atom_Å": 0.16, "wavenumbers_cm-1": "17 65 72 93 112 122 148 157 173 219 303 423 491 550 560 587 617 672 678 693 743 813 815 834 859 929 978 988 1014 1041 1055 1107 1199 1280 1358 1394 1458 1462 2904 3045 3064 3090 3117 3273 3387"}}, "notes_on_the_results": {"doubts": ["The minimum just before the top, with the reactants side by side, lies 0.57 eV below them apart, so the barrier from there is that much higher."]}, "run_times": ["a search for a fragment's poses with the learned potential PET-MAD (94 atoms): 791 s on 16 vCPUs (Intel Xeon).", "a search for a step's saddles with the learned potential PET-MAD (95 atoms): 3,012 s on 16 vCPUs (AMD EPYC).", "rev-vdW-DF2 search for a saddle and its ends in our DFT code, with the learned potential PET-MAD choosing the steps (95 atoms): 5,402 s on 16 vCPUs (AMD EPYC).", "rev-vdW-DF2 relaxation of a slab in our DFT code (80 atoms): 41 s on 16 vCPUs (AMD EPYC).", "rev-vdW-DF2 single point on a slab in our DFT code, with a search for lower electronic states, 3 runs (80 to 95 atoms): 50 to 692 s each on 16 vCPUs (AMD EPYC, Intel Xeon).", "r²SCAN+rVV10 single point on a slab in our DFT code, with a search for lower electronic states, 2 runs (80 to 95 atoms): 185 to 790 s each on 16 vCPUs (AMD EPYC, Intel Xeon).", "optB88-vdW single point on a slab in our DFT code, with a search for lower electronic states, 2 runs (80 to 95 atoms): 68 to 221 s each on 16 vCPUs (AMD EPYC, Intel Xeon).", "RPBE single point on a slab in our DFT code, with a search for lower electronic states, 2 runs (80 to 95 atoms): 60 to 136 s each on 16 vCPUs (AMD EPYC, Intel Xeon).", "searches for saddles and their ends with a learned potential, and not DFT (95 atoms): 37 s on one shared H100.", "rev-vdW-DF2 relaxation of a held top in our DFT code, with the learned potential PET-MAD choosing the steps (95 atoms): 377 s on 16 vCPUs (Intel Xeon).", "rev-vdW-DF2 force constants of an adsorbate by finite differences in our DFT code, 3 runs (95 atoms): 644 to 1,525 s each on 16 vCPUs (AMD EPYC, Intel Xeon)."]}